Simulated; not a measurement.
{"formula": "C12H30N2O7", "space_group": "R3", "property": "effective masses", "method": {"name": "r²SCAN+rVV10 without spin–orbit coupling or phonons, as the bare bands' conductivity masses, averaged over each edge's carriers at 300 K", "program": "The DFT code and BoltzTraP2 26.3.1"}, "notes": ["A carrier's mass is the harmonic mean over directions.", "The distance to the next band is the least at one k-point, among the states within 0.1 eV of the edge.", "Values are capped at 50 mₑ. A heavier mass is only rough, and the interpolation's noise can make it far too light.", "Coordinates of k are in the reciprocal axes of the conventional cell.", "The remaining notes are on the crystal's structure and ground state.", "In a crystal of molecules, the gap in r²SCAN+rVV10 was typically 35 to 45% narrower than by G₀W₀ in our tests."], "values": {"electron_mass_mₑ": 6.0, "electron_masses_by_direction_mₑ": {"in the ab plane": 5.8, "along c": 6.4}, "electron_density_of_states_mass_mₑ": 11, "effective_density_of_conduction_states_at_300_K_per_cm3": 8.9e+20, "conduction_bottom_at": "near k = (0, 0, 0.3)", "distance_to_the_next_conduction_band_eV": 0.1, "hole_mass_mₑ": 12, "hole_masses_by_direction_mₑ": {"in the ab plane": "over 50", "along c": 4.7}, "hole_density_of_states_mass_mₑ": 11, "effective_density_of_valence_states_at_300_K_per_cm3": 9.8e+20, "valence_top_at": "zone-boundary point k = (0, 1, 0.5)", "distance_to_the_next_valence_band_eV": 0.69}, "structure": {"cell": {"a": 11.722, "c": 9.448}, "sites": [["C", "9b", 0.0027, 0.1207, 0], ["C", "9b", 0.0532, 0.9136, 0.5681], ["C", "9b", 0.1365, 0.7024, 0.2133], ["C", "9b", 0.1752, 0.4318, 0.7634], ["H", "9b", 0.0237, 0.4776, 0.951], ["H", "9b", 0.0289, 0.7247, 0.5471], ["H", "9b", 0.052, 0.1978, 0.512], ["H", "9b", 0.074, 0.9347, 0.6805], ["H", "9b", 0.1046, 0.2017, 1.0009], ["H", "9b", 0.0854, 0.347, 0.7231], ["H", "9b", 0.1469, 0.0342, 0.8907], ["H", "9b", 0.1326, 0.0242, 0.2773], ["H", "9b", 0.1525, 0.747, 0.765], ["H", "9b", 0.1626, 0.749, 0.1087], ["O", "3a", 0, 0, 0.3682], ["O", "9b", 0.148, 0.4542, 0.904], ["O", "9b", 0.1771, 0.7963, 0.3238], ["N", "3a", 0, 0, 0.0454], ["N", "3a", 0, 0, 0.5156]], "relaxed_in": "r²SCAN+rVV10", "starting_structure": "a measured one from the Crystallography Open Database"}, "ground_state": {"method": "r²SCAN+rVV10", "program": "dft", "energy_above_hull_meV_per_atom": 198, "magnetic_order": "none"}, "notes_on_the_results": {"notes": ["Holes, whose edge lies at the zone-boundary point k = (0, 1, 0.5): 65 mₑ in the ab plane and 4.72 along c, with a harmonic mean of 12.4. Their density-of-states mass, with all bands and valleys, is 11.5 mₑ. At the edge's own wavevector, the next band lies 0.89 eV lower. Among the states within 0.1 eV of the edge, that vertical distance falls to about 0.69 eV.", "The remaining notes are on the crystal's structure and ground state.", "Its volume ends 7% smaller than in the measured structure from which it began. The calculation leaves out thermal and zero-point expansion."], "on_the_method": {"known_error": "We have no test on crystals of molecules or on bands as narrow as its electrons' and holes', whose masses depend strongly on the functional, and whose real carriers often hop as small polarons."}}, "run_times": {"this_property": ["r²SCAN+rVV10 single point with band energies, 6 runs (51 atoms, 3×3×3 k-mesh): from 5 s (bands at 1 k-point) to 63 s (bands at 230 k-points) on 16 vCPUs, summing to 3.0 min.", "BoltzTraP2, band interpolation and Boltzmann transport (51 atoms, 4 bands, 384 irreducible k-points): 3 s on 4 vCPUs (AMD EPYC).", "Together these used 49 vCPU-minutes."]}}